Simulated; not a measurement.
{"formula": "Cs2TlUBr6", "space_group": "Pmmn", "property": "magnetic ground state among collinear orders", "method": {"name": "r²SCAN+U (U = 1 eV on uranium)", "program": "dft", "known_error": "On oxides and halides of Ce and uranium we have tested it on only two measured magnets, which are too few to give its error."}, "notes": ["The moments are spins alone, and a site's is that within a sphere whose radius is about 0.4 of its atom's shortest bond.", "The values with spin–orbit coupling rest on a further run, with no atom moved and the spins started along c. All the others leave it out. A small change in an actinide's spin doesn't show that the coupling matters little.", "The moments on uranium are the spins alone, without the orbital moment, which opposes the spin and is usually as large or larger. The real moments on uranium, and their order, may be quite different, or they may vanish.", "In our tests on UO₂, CeO₂ and CeF₃, the gap in r²SCAN+U was about 1 to 3 eV too narrow (against the measured gaps in Chen and Kaltsoyannis, J. Phys. Chem. C 126, 11426, 2022; Lukens et al., Chemical Science, 2023; and Itoh et al., Journal of Luminescence, 2009).", "With spin–orbit coupling a gap in r²SCAN+U is usually too narrow, so it needn't be nearer the real one than the gap without."], "caution": "Some of these results are doubtful; see the notes after them.", "values": {"magnetic_order": "ferromagnetic", "kind_of_order_is_decided_in_this_method": false, "net_moment_μB_per_formula_unit": 3.0, "magnetisation_T": 0.077, "site_moments_μB": {"U": 2.77}, "with_spin_orbit": {"sizes_of_spin_moments_μB": {"U": 2.66}, "net_spin_moment_μB_per_formula_unit": 2.9}, "without_it_on_the_same_k_points": {"sizes_of_spin_moments_μB": {"U": 2.77}, "net_spin_moment_μB_per_formula_unit": 3.0}, "list_of_orders": [{"order": "spins opposed in none of the U–U pairs at 8.25 Å, none at 8.29 Å and all at 9.00 Å", "energy_meV_per_magnetic_atom": -0.1}, {"order": "spins opposed in none of the U–U pairs at 8.25 Å, half at 8.29 Å and half at 9.00 Å", "energy_meV_per_magnetic_atom": 0.0}, {"order": "parallel spins", "energy_meV_per_magnetic_atom": 0}, {"order": "spins opposed in none of the U–U pairs at 8.25 Å, all at 8.29 Å and none at 9.00 Å", "energy_meV_per_magnetic_atom": 0.0}, {"order": "spins opposed in all of the U–U pairs at 8.25 Å, half at 8.29 Å and half at 9.00 Å", "energy_meV_per_magnetic_atom": 0.0}]}, "structure": {"origin_choice": 2, "cell": {"a": 8.252, "b": 12.093, "c": 9.14}, "sites": [["Cs", "4e", 0.25, 0.0321, 0.1944], ["Tl", "2a", 0.25, 0.25, 0.7082], ["U", "2b", 0.25, 0.75, 0.7867], ["Br", "4e", 0.25, 0.5095, 0.7943], ["Br", "4f", 0.0125, 0.25, 0.423], ["Br", "4f", 0.5069, 0.25, 0.98]], "relaxed_in": "r²SCAN+U (U = 1 eV on uranium)", "starting_structure": "a calculated one from the Alexandria database"}, "ground_state": {"method": "r²SCAN+U", "program": "dft", "energy_above_hull_meV_per_atom": 34}, "notes_on_the_results": {"notes": ["By their coarse meshes of k-points, the list's energies can be several meV off.", "The magnetic order is undecided, since the lowest states are too close to rank with confidence. One of them has opposed spins and no net moment, and the values are for another. The spins lie 8.3 Å or more apart and hardly couple, so they would be paramagnetic at all but the lowest temperatures.", "This is the lowest state found from seven collinear starts. The list's distances and energies, per U, are from rougher runs with fewer k-points, on the structure relaxed from parallel spins. The differences below zero are too small for those runs to tell, and the lowest had no final run. The gap depends on the order: in r²SCAN+U and on the same k-points, another state, with opposed spins and no net moment, has a gap that is 0.08 eV wider. The list leaves out further states, from +0.1 up.", "The electrons with a U may settle in several states, and this is the lowest that a search found in this cell. A run that starts from free atoms' orbitals, with high parallel spins, ends instead in another insulating state. That lies 13 meV per atom above the lowest state that a search of the orbitals finds, with both on a starting guess that a learned potential had relaxed and DFT hadn't."]}}